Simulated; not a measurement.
{"formula": "DyBiBr6", "space_group": "C2", "property": "orbital make-up of the electronic states", "method": {"name": "r²SCAN+rVV10, with Löwdin's projections of the states", "program": "our DFT code", "known_error": "In our tests on 61 crystals, our DFT code and VASP agreed within 0.05 eV on a centre and 1 point on a share nine times in ten, but another choice of orbitals often changes a share by 10 to 60% of itself, and typically moves a centre by 0.1 eV, or by 0.3 for an early metal's d and 0.7 for a metal's p."}, "notes": ["Our DFT code projects the states on free atoms' orbitals, made orthogonal by Löwdin's method, and our own script averages over energy, so counts and shares are approximate.", "A shell's centre is the mean energy of the middle 80% of its filled states, over all its element's atoms, and its marks are the means around their 10% and 90% points. Its count includes its share of the bonds, so a formally empty shell has one too.", "Energies are from the valence-band top, and states are counted down to −17 eV. A shell may have gaps between its marks, so its centre is a mean and needn't be a level. Weight in a distant band can pull a mark far out, and the centre too.", "The shares of the highest filled and the lowest empty state are means over any states that are degenerate with them. Those within 0.3 eV can differ, since a flatter band nearby can outweigh that state.", "The rest of the states lies in shells that aren't named, such as most elements' outer s, or in no orbital, as between the atoms. Most metals' empty p shells aren't projected on, so their neighbours' counts and shares take in part of that weight.", "The d shell of Dy is wide enough to take in part of the neighbours' states, so its weight in the filled states can be too high.", "These states are calculated without spin–orbit coupling, which would split Bi 6p and Br 4p.", "The remaining notes are on the crystal's structure and ground state.", "Dy is calculated as trivalent, with its 4f electrons held in the core, so their moment and levels are left out. Its PAW file is pslibrary's, regenerated with an added f projector that was set by agreement with VASP.", "Without spin–orbit coupling, the gap in r²SCAN+rVV10 of a compound of Pb, Bi or Po can be far wider than the real one, as it is in PbTe and Bi₂Te₃.", "With spin–orbit coupling a gap in r²SCAN+rVV10 is usually too narrow, so it needn't be nearer the real one than the gap without.", "The ground state's values with spin–orbit coupling are our DFT code's without it, plus the changes that VASP finds in r²SCAN, since our DFT code can't add it with our PAW files that hold 4f electrons in the core."], "caution": "The crystal's structure or ground state is in some doubt; see the notes after the results.", "structure": {"cell": {"a": 7.112, "b": 12.305, "c": 6.774, "beta": 110.33}, "sites": [["Dy", "2a", 0, 0, 0], ["Bi", "2a", 0, 0.6673, 0], ["Br", "4c", 0.2403, 0.0029, 0.7498], ["Br", "4c", 0.2372, 0.8377, 0.2567], ["Br", "4c", 0.2511, 0.6598, 0.7482]], "relaxed_in": "r²SCAN+rVV10", "starting_structure": "a calculated one from the Open Quantum Materials Database"}, "values": {"filled_shells": {"Dy 5d": {"electrons_per_atom": 1.7, "centre_eV": null, "lower_mark_eV": null, "upper_mark_eV": -0.9}, "Bi 6s": {"electrons_per_atom": 2.0, "centre_eV": -9.19, "lower_mark_eV": -12.5, "upper_mark_eV": -2.4}, "Bi 6p": {"electrons_per_atom": 2.0, "centre_eV": null, "lower_mark_eV": null, "upper_mark_eV": -2.4}, "Br 4p": {"electrons_per_atom": 5.3, "centre_eV": -1.46, "lower_mark_eV": -3.0, "upper_mark_eV": -0.5}}, "shares_within_0.3_eV_of_the_valence_band_top_percent": {"Br 4p": 87, "Bi 6s": 10, "Dy 5d": 2}, "shares_within_0.3_eV_of_the_conduction_band_bottom_percent": {"Bi 6p": 61, "Br 4p": 26, "Dy 5d": 4, "the rest": 8}, "shares_of_the_highest_filled_state_percent": {"Br 4p": 86, "Bi 6s": 11, "Dy 5d": 2}, "shares_of_the_lowest_empty_state_percent": {"Bi 6p": 63, "Br 4p": 25, "Dy 5d": 4, "the rest": 9}}, "ground_state": {"method": "r²SCAN+rVV10", "program": "our DFT code", "energy_above_hull_meV_per_atom": 1, "magnetic_order_without_4f_moments": "none"}, "notes_on_the_results": {"notes": ["Part of Dy 5d lies far down, among the s bands, which pull its lower mark down to −13.6 eV, and can pull its centre too, which comes out at −3.13 eV, so neither is given as a value.", "Part of Bi 6p lies far down, among the s bands, which pull its lower mark down to −12.3 eV, and can pull its centre too, which comes out at −3.85 eV, so neither is given as a value.", "The remaining notes are on the crystal's structure and ground state.", "The ground state's band edges weren't searched for again with spin–orbit coupling, so its gap with that may be too wide."]}, "run_times": {"this_property": ["Our DFT code, r²SCAN+rVV10 single point with density of states (8 atoms, 100 k-points, 900-point k-mesh for the density of states): 41 s on 16 vCPUs (Intel Xeon)."]}}